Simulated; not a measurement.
{"formula": "Zr6Fe2In", "space_group": "Immm", "property": "magnetic ground state among collinear orders", "method": {"name": "r²SCAN", "program": "dft", "known_error": "On metals of V to Ni other than oxides and halides in our tests, it told rightly whether a magnet has a net moment or is an antiferromagnet in 82 of 96, made strong magnets' net moments 14% too large on average, and gave moments to 13 of 22 that have no magnetic order. Its competing phases and elements may have used any of our builds. Put on one zero, their energies agreed within 0.13 meV per atom in nine of ten, but about one magnetic run in fifty ended in another state."}, "notes": ["The moments are spins alone, and a site's is that within a sphere whose radius is about 0.4 of its atom's shortest bond.", "A label such as Zr1 counts that element's sites, in the structure's order.", "r²SCAN puts the magnetic metals Cr, Fe and Co too low in energy beside many of their compounds, so one that has been made can seem unstable, most of all where that element is among its competing phases.", "Plain r²SCAN's moments in the antiferromagnetic metals that we tested were about right where the measured ones are large, but 1 to 2 μB too high where those are about 2 μB or less. Plain r²SCAN also gives moments, small or large, to many metals that have no magnetic order."], "caution": "Some of these results are doubtful; see the notes after them.", "structure": {"cell": {"a": 8.533, "b": 8.75, "c": 10.023}, "sites": [["Zr", "8l", 0, 0.2946, 0.2388], ["Zr", "8m", 0.189, 0, 0.1731], ["Zr", "8n", 0.2983, 0.3083, 0], ["Fe", "4g", 0, 0.1666, 0], ["Fe", "4i", 0, 0, 0.3776], ["In", "2b", 0, 0.5, 0.5], ["In", "2d", 0.5, 0, 0.5]], "relaxed_in": "r²SCAN", "starting_structure": "a calculated one from the Alexandria database"}, "values": {"magnetic_order": "antiferromagnetic", "kind_of_order_is_decided_in_this_method": true, "net_moment_μB_per_formula_unit": 0.0, "site_moments_μB": {"Zr1": [0.17, -0.17], "Zr2": [0.09, -0.09], "Zr3": [0.15, -0.15], "Fe1": [2.07, -2.07], "Fe2": [1.96, -1.96]}, "list_of_orders": [{"order": "the ground state's order (spins opposed in none of the Fe2–Fe2 pairs at 2.42 Å, none of the Fe1–Fe1 pairs at 2.93 Å, all of the Fe1–Fe2 pairs at 4.04 Å and none at 5.31 Å)", "energy_meV_per_magnetic_atom": -0.3}, {"order": "spins opposed in none of the Fe2–Fe2 pairs at 2.42 Å, none of the Fe1–Fe1 pairs at 2.93 Å, all of the Fe1–Fe2 pairs at 4.04 Å and all at 5.31 Å", "energy_meV_per_magnetic_atom": 0}, {"order": "spins opposed in none of the Fe2–Fe2 pairs at 2.42 Å, none of the Fe1–Fe1 pairs at 2.93 Å, all of the Fe1–Fe2 pairs at 4.04 Å and half at 5.31 Å", "energy_meV_per_magnetic_atom": 8.2}, {"order": "spins opposed in all of the Fe2–Fe2 pairs at 2.42 Å, none of the Fe1–Fe1 pairs at 2.93 Å, all of the Fe1–Fe2 pairs at 4.04 Å and half at 5.31 Å", "energy_meV_per_magnetic_atom": 46}]}, "ground_state": {"method": "r²SCAN", "program": "dft", "energy_above_hull_meV_per_atom": 136}, "notes_on_the_results": {"notes": ["By their coarse meshes of k-points, the list's energies can be several meV off.", "Spins are parallel out to 2.91 Å, and opposed in all of the Fe1–Fe2 pairs at 4.06 Å and in none at 5.31 Å. The spins form (001) layers 1.2 to 2.6 Å apart, three up and three down.", "This is the lowest state found from 24 collinear starts. The list's distances and energies, per Fe, are from rougher runs with fewer k-points, on the structure relaxed from parallel spins. With the two compared states relaxed and with the full k-points, this state lies 6.7 meV per Fe below the state that parallel spins led to. Some spins of a parallel start turned over by themselves, so there is no relaxed parallel state to compare with. The list leaves out further states, from +16.9 up."]}}